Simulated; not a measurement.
{"formula": "K2MgBr6", "space_group": "C2/m", "property": "relaxed structure and formation energy", "method": {"name": "r²SCAN+rVV10", "program": "dft"}, "notes": ["The hull is built from a list of measured and predicted phases of these elements, in the same method. Most of those were relaxed by a learned potential and then loosely by DFT, which in a few left the potential's cell as it was.", "The states at the Fermi level are averaged over about 0.1 eV.", "A label such as Br1 counts that element's sites, in the structure's order.", "The formation energy is relative to bcc K, hcp Mg and solid Br₂.", "Our list of phases has no other structure of this formula, so none was compared."], "caution": "Some of these results are doubtful; see the notes after them.", "structure": {"cell": {"a": 13.318, "b": 5.847, "c": 7.49, "beta": 104.33}, "sites": [["K", "4i", 0.3345, 0, 0.2778], ["Mg", "2a", 0, 0, 0], ["Br", "4i", 0.1622, 0, 0.8819], ["Br", "8j", 0.0982, 0.2527, 0.3035]], "relaxed_in": "r²SCAN+rVV10", "before_relaxation": {"source": "a calculated one from the Alexandria database", "space_group": "C2/m", "cell": {"a": 15.167, "b": 5.786, "c": 7.922, "beta": 110.23}, "sites": [["K", "4i", 0.3148, 0, 0.2691], ["Mg", "2a", 0, 0, 0], ["Br", "4i", 0.1378, 0, 0.8776], ["Br", "8j", 0.1076, 0.2526, 0.2966]]}}, "values": {"formation_energy_eV_per_atom": -1.372, "energy_above_hull_meV_per_atom": 110, "cohesive_energy_eV_per_atom": 2.77, "band_gap_eV": 0.0, "states_at_fermi_level_per_eV_per_atom": 0.11, "unenhanced_sommerfeld_coefficient_mJ_per_K2_per_mol_of_atoms": 0.25, "density_g_per_cm3": 3.42, "volume_Å3_per_atom": 31.39, "magnetic_order": "none", "dimensions_of_bonding": 3, "is_polar": false, "nearest_neighbours_Å": {"Mg–Br": 2.53, "K–Br": 3.16}, "neighbours": {"K": "9 Br at 3.16 to 3.76 Å", "Mg": "6 Br (2 at 2.53 and 4 at 2.75 Å)", "Br1": "1 Mg at 2.53 Å and 3 K (2 at 3.16 and 1 at 3.27 Å)", "Br2": "1 Mg at 2.75 Å, 2 Br at 2.89 and 2.96 Å and 3 K (1 at 3.37, 1 at 3.52 and 1 at 3.76 Å)"}, "lowest_mixture_of_other_formulas": [{"formula": "KMgBr3", "space_group": "Pnma", "share_of_atoms": 0.556, "formation_energy_eV_per_atom": -1.839, "structure_is_from": "Alexandria"}, {"formula": "KBr3", "space_group": "Pnma", "share_of_atoms": 0.444, "formation_energy_eV_per_atom": -1.036, "structure_is_by_analogy": true}], "energy_above_that_mixture_meV_per_atom": 110}, "notes_on_the_results": {"notes": ["DFT reaches this structure both by itself and after a learned potential has taken the relaxation's first steps. No distortion of lower symmetry was looked for, except any that an order of spins or orbitals brings, so the crystal may be unstable against one.", "No moments survive from a start with parallel spins.", "In our runs, under 1% of the halogen-rich crystals that began from a measured structure were metals without moments. So the real crystal may distort, split its valences or take moments, and have a gap, though HSE06 seldom opened one in such a metal's own structure."], "on_the_method": {"known_error": "On compounds with a large volume per atom in our tests, it missed measured formation enthalpies by 0.06 eV per atom and volumes by 1.7% on average. Its competing phases and elements may have used any of our builds. Put on one zero, their energies agreed within 0.13 meV per atom in nine of ten, but about one magnetic run in fifty ended in another state."}}, "run_times": {"relaxation_and_ground_state": ["The learned potential PET-MAD, first guess at the structure, which DFT may not use (9 atoms): 15 s on 4 vCPUs (AMD EPYC).", "r²SCAN+rVV10 single point, 3 runs (9 atoms): from 11 s (72 k-points, light settings) to 18 s (36 k-points, spin-polarised) on 4 vCPUs (Intel Xeon), summing to 47 s.", "r²SCAN+rVV10 single point, 2 runs (9 atoms): 5 s (72 k-points, spin-polarised, light settings) and 19 s (360 k-points) on 16 vCPUs (Intel Xeon).", "r²SCAN+rVV10 relaxation, 3 runs (9 atoms): from 9 s (50 k-points, 3 steps) to 16 s (162 k-points, 6 steps) on 16 vCPUs (Intel Xeon), summing to 35 s.", "r²SCAN+rVV10 single point with band energies (9 atoms, 192 k-points, bands at 216 k-points): 24 s on 16 vCPUs (Intel Xeon).", "Together these used 26 vCPU-minutes."]}}